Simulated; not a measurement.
{"formula": "Mg2Ni3P", "space_group": "R-3m", "property": "surface energy and work function", "of": {"face": "(1 0 -1 1)", "terminations": ["Mg, with Ni at 0.50 Å beneath it as cut", "Ni2P, with Mg at 1.48 Å beneath it as cut"]}, "method": {"name": "r²SCAN on a slab", "program": "dft", "known_error": "In our r²SCAN tests, work functions were 0.2 eV too low on average and up to 0.7 (37 faces of 16 crystals), and five elements' mean surface energies within 21% of measurement; compounds' are untested."}, "notes": ["The slab has no spin, so any moment that Ni would take up at the face is left out.", "The surface stress is rough: in our test on one face of a metal, it went from 0.8 to 1.9 N/m with the mesh and the thickness.", "The slab's two sides differ, so its energy and stress are their means, and any pair of numbers is in the order of the terminations.", "The slab is bare and stoichiometric. A learned potential (PET-OMat) chose its cut and starting positions, from which r²SCAN relaxed it, with its middle held. A reconstruction may have been missed, and no other thickness was tried."], "structure": {"cell": {"a": 4.93, "c": 10.776}, "sites": [["Mg", "6c", 0, 0, 0.3742], ["Ni", "9d", 0.5, 0, 0.5], ["P", "3a", 0, 0, 0]], "relaxed_in": "r²SCAN", "starting_structure": "a calculated one from the Materials Project", "slab": {"atoms": 24, "thickness_A": 15.9, "surface_cell": {"a": 4.58, "b": 4.58, "gamma": 114.9}}}, "values": {"mean_surface_energy_J_per_m2": 1.55, "work_function_eV": [3.92, 4.69], "mean_tensile_surface_stress_averaged_over_directions_N_per_m": 1.7, "outer_atoms_move_out_from_slab_middle_A": [{"Mg": 0.17}, {"Ni": -0.09, "P": -0.08}]}, "ground_state": {"method": "r²SCAN", "program": "dft", "energy_above_hull_meV_per_atom": 0, "magnetic_order": "none"}, "notes_on_the_results": {"notes": ["The cut breaks 31.5 Mg–Ni (2.65 to 2.81 Å), 15.7 Mg–P (2.88 Å), 10.5 Ni–Ni (2.47 Å), 5.2 Mg–Mg (2.98 Å) and 5.2 Ni–P (2.29 Å) bonds per nm², for the two new faces together.", "Another cut of this face gives 1.65 J/m², as the mean of its two sides."]}, "run_times": {"this_property": ["The learned potential PET-OMat, first guess at the structure, which DFT may not use (6 atoms): 13 s on 4 vCPUs (AMD EPYC).", "The learned potential PET-OMat, screening and relaxations of candidate slabs, 3 runs (at most 112 atoms): from 33 s (1 face) to 2.2 min (12 faces) on 16 vCPUs (Intel Xeon), summing to 3.4 min.", "r²SCAN relaxation in a fixed cell, 6 runs (cell with vacuum): from 19 s (24 atoms, 64 k-points, 5 steps) to 2.6 min (48 atoms, 40 k-points, 5 steps) on 16 vCPUs (AMD EPYC), summing to 7.7 min.", "r²SCAN single point, 9 runs: from 25 s (24 atoms, 121 k-points, cell with vacuum) to 2.9 min (60 atoms, 72 k-points, cell with vacuum) on 16 vCPUs (AMD EPYC), summing to 12 min.", "r²SCAN single point, 3 runs (6 atoms): from 42 s (2,299 k-points) to 95 s (2,640 k-points) on 4 vCPUs (AMD EPYC), summing to 3.2 min.", "Together these used 6.4 vCPU-hours.", "These runs were for 6 cuts of its faces together."]}}